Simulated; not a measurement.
{"formula": "Y2RuGa4Ge2", "space_group": "I4/mmm", "property": "optical response and colour of a metal", "method": {"name": "r²SCAN", "program": "dft", "known_error": "In our tests on 21 metals, its reflectance near 633 nm missed the measured one by 4 percentage points in the median, but by 19 to 28 in copper, TiN and AuAl₂, and in an earlier test by 38 in VN."}, "notes": ["The spectrum is that of independent particles, without local fields or spin–orbit coupling. The free electrons' damping isn't calculated, but taken as 0.1 eV. The transitions between bands are smeared by 0.1 eV, and their lifetimes, which would smooth peaks and dips, are left out.", "A reflectance is a flat surface's at normal incidence, and the colour is that of its mirror reflection in daylight. They and ε are means over polarisations. The film is free-standing and has that mean ε, and the sunlight is AM1.5G. The sphere is far smaller than the wavelength, and a value for a range is a mean over photon energy. The dip is the lowest clear local minimum from 390 to 750 nm, and its place is only rough.", "The lowest plasmon is taken as the first energy at which ε₁ rises through zero with an ε₂ under 2, or under 5 if that zero is sharp. The strongest peak of energy loss can lie far higher. Over 8 eV ε₁ often grazes zero, so the plasmon can be many eV wide, and another zero could have counted. Its energy hasn't been tested against measurement."], "structure": {"cell": {"a": 4.217, "c": 19.625}, "sites": [["Y", "4e", 0, 0, 0.1798], ["Ru", "2a", 0, 0, 0], ["Ga", "8g", 0, 0.5, 0.0685], ["Ge", "4e", 0, 0, 0.3305]], "relaxed_in": "r²SCAN", "starting_structure": "a calculated one, made by putting other elements into a structure from the Materials Project or the Crystallography Open Database and relaxing it with the learned potential PET-OMat"}, "values": {"unscreened_plasma_energy_of_free_electrons_eV": 3.73, "least_unscreened_plasma_energy_over_polarisations_eV": 3.11, "polarisation_of_plasmon_and_onset": "across c", "lowest_plasmon_eV": 14.91, "interband_onset_eV": null, "reflectance_percent": {"450 nm": 43, "550 nm": 47, "633 nm": 48, "650 nm": 48}, "permittivity_at_633_nm": {"ε1": 5.4, "ε2": 18}, "dip_in_reflectance": {"wavelength_nm": 470, "reflectance_percent": 42}, "interband_ε2": {"0.5 eV": 36, "0.75 eV": 36, "1 eV": 23, "1.25 eV": 20, "1.5 eV": 21, "2 eV": 18, "3 eV": 16, "5 eV": 10}, "colour_CIELAB": {"L*": 74, "a*": 1, "b*": 3, "C*": 4}, "sunlight_absorbed_by_an_opaque_piece_percent": 48, "daylight_through_a_10_nm_film_percent": 27, "width_of_hyperbolic_range_eV": 0.0, "absorption_of_a_small_sphere_in_water_um2_per_um3": {"400 to 700 nm": 13, "700 to 1350 nm": 6.2}, "mean_interband_ε2_from_800_to_2500_nm": 27}, "ground_state": {"method": "r²SCAN", "program": "dft", "energy_above_hull_meV_per_atom": 13, "magnetic_order": "none"}, "notes_on_the_results": {"notes": ["The free electrons' plasma energy is 3.73 eV (4.0 across c and 3.1 along c). The plasmon is given for light polarised across c, where the crystal conducts best. That polarisation's ε₁ first rises through zero at 1.14 eV, but with an ε₂ of 21 that is too damped to count as a plasmon. The lowest zero that is sharp, or has little loss, is the plasmon at 14.91 eV.", "Up to 8 eV, the mean ε₂ of the transitions between bands has a local peak of 17 at 3.3 eV. For light polarised across c, the ε₂ of the transitions between bands is already over 1 at 0.3 eV, the lowest energy that is looked at, so no onset is given. A clear window, in which it stays under 1 just above the plasmon, is looked for only where the plasmon lies under 5 eV.", "At 633 nm, depending on the polarisation, it reflects 49% across c and 47% along c, a contrast of 2 points.", "The absorption of a small sphere of it in water has no strong, clear peak between 0.5 and 5 eV, but rises to 55 μm² per μm³ by 5 eV. The sphere's plasmon needs ε₁ near −3.5 and a small ε₂.", "From 3.66 eV to 4.01 eV, ε₁ is negative for one polarisation and positive for another, and that is the widest of several such stretches. But to count as hyperbolic it has to be larger in size than ε₂ in both, and no such range is 0.05 eV wide. Within that stretch it comes nearest at 3.84 eV, where ε is −3.1 + 17i across c and 3.0 + 16i along c."]}, "run_times": {"this_property": ["r²SCAN single point with independent-particle optics (9 atoms, 400 k-points, 200-point k-mesh for the optics, 127 bands, k·p interpolation between the k-points): 78 s on 4 vCPUs (AMD EPYC)."]}}